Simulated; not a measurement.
{"formula": "Sr2Mg2Cu", "space_group": "C2/c", "property": "plasma frequency and Fermi velocity", "method": {"name": "r²SCAN", "program": "The DFT code and BoltzTraP2 26.3.1", "known_error": "In our tests on 28 metals, its plasma frequencies missed the measured ones by 13% in the median and were mostly too high, most of all in the magnets Fe and FeSn, at 1.7 and 2.6 times the measured."}, "notes": ["BoltzTraP2 interpolated the bands from 4016 irreducible k-points. The sums over the Fermi surface are at 300 K, without spin–orbit coupling. The plasma frequency is Drude's, unscreened. All electrons are taken to have one mean free path λ, which isn't calculated. Correlations that make electrons heavier are left out."], "structure": {"cell": {"a": 12.15, "b": 6.908, "c": 7.659, "beta": 108.24}, "sites": [["Sr", "8f", 0.156, 0.085, 0.1363], ["Mg", "8f", 0.0941, 0.3982, 0.4622], ["Cu", "4e", 0, 0.7072, 0.25]], "relaxed_in": "r²SCAN", "starting_structure": "a calculated one from the Alexandria database"}, "values": {"plasma_frequency_eV": 3.31, "rms_fermi_velocity_1e5_m_per_s": 4.32, "resistivity_times_mean_free_path_1e-16_ohm_m2": 20.7, "lowest_plasma_frequency_eV": 2.72, "highest_plasma_frequency_eV": 3.93, "resistivity_times_mean_free_path_along_best_axis_1e-16_ohm_m2": 15.9, "resistivity_times_mean_free_path_along_worst_axis_1e-16_ohm_m2": 27.6}, "ground_state": {"method": "r²SCAN", "program": "dft", "energy_above_hull_meV_per_atom": 102, "magnetic_order": "none"}, "notes_on_the_results": {"notes": ["The plasma frequency is 3.93 eV at 16° from c, 3.18 along b and 2.72 at 16° from the normal to the bc plane, with a root mean square of 3.31. On their own k-mesh, these sums have 0.69 states per eV and atom at the Fermi level.", "The resistivity times λ is 15.9 × 10⁻¹⁶ Ω m² at 18° from c, 21.9 along b and 27.6 at 18° from the normal to the bc plane, with a harmonic mean of 20.7."]}, "run_times": {"this_property": ["r²SCAN single point with band energies, 11 runs (10 atoms, 144 k-points): from 7 s (bands at 72 k-points) to 70 s (bands at 1,339 k-points) on 16 vCPUs, summing to 5.2 min.", "BoltzTraP2, band interpolation and Boltzmann transport, 4 runs (10 atoms, 7 bands): from 3 s (72 irreducible k-points) to 10 s (1,430 irreducible k-points) on 4 vCPUs (Intel Xeon), summing to 20 s.", "BoltzTraP2, band interpolation and Boltzmann transport (10 atoms, 7 bands, 4,016 irreducible k-points): 37 s on 32 vCPUs (Intel Xeon).", "Together these used 1.7 vCPU-hours."]}}